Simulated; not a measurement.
{"formula": "ZnSnAsP", "space_group": "I2_12_12_1", "property": "point defect", "of": {"defect": "As on P's site"}, "method": {"name": "r²SCAN supercell at one k-point, searched from several starting structures in PBEsol, corrected for its size, and set against HSE06's band edges", "program": "VASP 6.6.1, with our DFT code for the band edges and the permittivity, and pydefect 0.10.1 for the correction", "known_error": "This sort of defect wasn't checked systematically, but donors' levels deeper than 0.1 eV were 0.4 eV from measured ones on average, and anion vacancies' 0.6 eV; formation energies were 0.5 eV off for Schottky and Frenkel pairs, nearly all in halides, and a like calculation of neutral oxygen vacancies was 0.8 eV off."}, "notes": ["Charges from +2 to −2 were calculated, in a supercell of 48 atoms whose images lie 10.8 Å apart. There, at one mean-value k-point, away from Γ, VASP relaxed 17 defect structures with PBEsol, and then, with r²SCAN, the best at each charge that the defect held. A relaxation stops, often at its first step in the second functional, once it is predicted to gain under 4 meV more in the first or 8 meV in the second, and that gain is counted. One that runs out of steps may have up to 50 meV left. The size correction (after Kumagai and Oba) uses a static permittivity of 14.1 to 14.3 by axis.", "An electron that might trap itself beside it wasn't sought. Only the nearest neighbours are listed, so longer bonds may be left out."], "caution": "Some of these results are doubtful; see the notes after them.", "values": {"host_band_gap_eV": 1.14, "stable_charges": [0], "transition_levels": [], "formation_energy_with_fermi_level_at_valence_band_top_eV": {"0": 0.03}, "formation_energy_with_fermi_level_in_mid_gap_eV": 0.03, "growth_for_these_energies": {"favours_the_defect": "most", "chemical_potentials_from_elements_at_0_K_eV": {"As": -0.05, "P": -0.08}, "in_equilibrium_with": ["the phases into which the crystal would decompose, in its place", "solid ZnSnAs₂ from the Materials Project", "solid ZnSnP₂ from the Materials Project"]}}, "structure": {"cell": {"a": 5.737, "b": 5.766, "c": 11.557}, "sites": [["Zn", "4c", 0, 0.25, 0.1164], ["Sn", "4c", 0, 0.25, 0.6236], ["As", "4a", 0.779, 0, 0.25], ["P", "4b", 0.25, 0.0169, 0]], "relaxed_in": "r²SCAN", "starting_structure": "a calculated one, made by putting other elements into a structure from the Materials Project or the Crystallography Open Database and relaxing it with the learned potential PET-OMat"}, "ground_state": {"method": "r²SCAN", "program": "our DFT code", "energy_above_hull_meV_per_atom": 5, "magnetic_order": "none"}, "notes_on_the_results": {"notes": ["Aligned by the mean electrostatic potential, HSE06's valence-band top lies 0.22 eV below r²SCAN's, and its conduction-band bottom 0.17 eV above r²SCAN's, whose gap is 0.75 eV with the supercell's settings. These values leave out spin–orbit coupling, which narrows the ground state's gap by 0.06 eV. Unless it is said below, a deep level stays put while those edges move, so its depth changes by that edge's shift.", "The defect is neutral at every Fermi level, with no level in the gap.", "At a charge of 0, it has 2 Zn at 2.46 Å and 2 Sn at 2.61 Å, where P had 2 Zn at 2.38 Å and 2 Sn at 2.54 Å.", "These energies put the crystal 5 meV per atom above its competing phases of other formulas, which is within the functional's error, so it is taken as level with them, which narrows the chemical potentials' range or fixes them.", "With the Fermi level at the valence-band top, the formation energy is 4.20 eV at a charge of −2. By these runs that charge is never stable, and in a larger cell the defect may not keep it.", "The remaining notes are on the crystal's structure and ground state.", "At its size, the gap in r²SCAN is typically 20 to 40% too narrow, by our tests, and can be under half the real one."]}, "run_times": {"this_property": ["Our DFT code, r²SCAN single point (8 atoms, 48 k-points): 7 s on 4 vCPUs (AMD EPYC).", "Our DFT code, HSE06 single point with band energies (8 atoms, 75 k-points, bands at 1 k-point): 56 s on 16 vCPUs (AMD EPYC).", "Our DFT code, r²SCAN single point with band energies (8 atoms, 5×5×5 k-mesh, bands at 4 k-points): 12 s on 4 vCPUs (AMD EPYC).", "Our DFT code, r²SCAN DFPT Γ-point phonons, permittivity and Born charges with their ground state (8 atoms, 200 k-points, further k-points of its own for the field's response): 6.9 min on 16 vCPUs (AMD EPYC).", "pydefect, finite-size charge corrections, 14 runs: 2 to 8 s each on 4 vCPUs, summing to 63 s.", "Its runs, timed or not, include those on the perfect crystal, and any on an element, but not those behind its hull of competing phases."]}}